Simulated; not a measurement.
{"formula": "CsGdHgTe3", "space_group": "Cmcm", "property": "magnetic ordering temperature, exchange couplings and magnons", "method": {"name": "r²SCAN+rVV10 fit to collinear orders' energies, with a classical Monte Carlo", "program": "The DFT code and UppASD 6.0.2", "known_error": "Our tests had too few crystals with such spins to give its error."}, "notes": ["The couplings are from the energies of collinear orders, with the relaxed crystal held. 12 runs were made, in cells of up to 24 atoms. The k-meshes have 12 to 24 points.", "The Curie–Weiss temperature is much rougher than an ordering temperature, and can have the wrong sign where couplings compete.", "With the same couplings, quantum spins S would have mean-field and Curie–Weiss temperatures (S + 1)/S times as large as these classical ones.", "The model leaves out the spins' dipolar energy, which matters where they order at a few kelvin.", "The values leave out spin–orbit coupling.", "The remaining notes are on the crystal's structure and ground state.", "The gap in r²SCAN+rVV10 is typically 20 to 30% too narrow, by our tests.", "With spin–orbit coupling a gap in r²SCAN+rVV10 is usually too narrow, so it needn't be nearer the real one than the gap without.", "r²SCAN+rVV10 can choose the wrong magnetic order, or give one to a crystal that really has none."], "caution": "Some of these results are doubtful; see the notes after them.", "values": {"neel_temperature_K": null}, "structure": {"cell": {"a": 4.509, "b": 16.68, "c": 11.799}, "sites": [["Cs", "4c", 0, 0.25, 0.25], ["Gd", "4a", 0, 0, 0], ["Hg", "4c", 0, 0.5445, 0.25], ["Te", "4c", 0, 0.9351, 0.25], ["Te", "8f", 0, 0.3731, 0.5444]], "relaxed_in": "r²SCAN+rVV10", "starting_structure": "a calculated one, made by putting other elements into a structure from the Materials Project or the Crystallography Open Database and relaxing it with the learned potential PET-OMat"}, "ground_state": {"method": "r²SCAN+rVV10", "program": "dft", "energy_above_hull_meV_per_atom": 0, "magnetic_order": "antiferromagnetic"}, "notes_on_the_results": {"notes": ["The fit is too poor for any of the figures below to be given as a value. Such a misfit comes from couplings of more than two spins, from orbitals that are filled differently in different orders, or from longer couplings than could be fitted.", "They are fitted to E = −Σ J e·e over pairs of unit vectors, so a positive J favours parallel spins. There are 4 couplings, out to 8.6 Å, which take in those of longer bonds. Of the couplings, 2 are too small to tell from none, and taken as none. The model lacks a coupling between spins two steps apart along a row of neighbours, at 9.0 Å, which no order in a merely doubled cell can show. The fit misses the energies by 0.13 meV per spin, where those energies span 1.8 meV per spin. The spins are Gd 7.0 μB, by the orders' net moments.", "The chief couplings in meV, each with the first atom's number of such neighbours and how their spins lie: Gd–Gd −0.39 (2 at 4.51 Å, opposed), −0.49 (2 at 5.90 Å, opposed).", "All of one atom's couplings add up to: Gd +1.77 meV. In such a sum each counts as positive where it favours this order. In the model, parallel spins lie 1.8 meV per spin above this order, with the structure held.", "In the model this order is stable against every small turn, so no spiral, canting or other order lies lower.", "In a classical Monte Carlo (UppASD) it orders at 2.8 K, against 6.8 K in mean field. In one direction its order has next to no stiffness, since its layers or chains are hardly coupled or since couplings cancel, and a lone layer or chain of such spins never quite orders. So the Monte Carlo's figure is only an estimate: the temperature at which the order spreads across the finite sample that was simulated, or across one of its layers. Whether and where the real crystal orders would depend on its anisotropy and on quantum fluctuations, which are left out. The Curie–Weiss temperature is −6.8 K for these classical spins.", "Magnons, by UppASD's linear spin-wave theory without anisotropy: their band is 0.50 meV wide, and long waves travel at 0.34 km/s in the fastest direction. The long waves' speed in the slowest direction couldn't be settled.", "The remaining notes are on the crystal's structure and ground state.", "The ground state's band edges weren't searched for again with spin–orbit coupling, so its gap with that may be too wide."]}, "run_times": {"this_property": ["r²SCAN+rVV10 single point, 10 runs (24 atoms, spin-polarised): from 18 s (15 k-points) to 35 s (12 k-points) on 16 vCPUs (Intel Xeon), summing to 4.2 min.", "r²SCAN+rVV10 single point, 2 runs (12 atoms, 24 k-points, spin-polarised): 35 to 54 s each on 4 vCPUs (Intel Xeon).", "UppASD, classical Heisenberg Monte Carlo temperature scan with the model's ground state and spin waves (4 spins and 8 couplings per cell, supercells of some thousands of spins): 27 s on 16 vCPUs (AMD EPYC).", "Together these used 80 vCPU-minutes."]}}